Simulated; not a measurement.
{"formula": "Y6Co2Sn", "space_group": "Immm", "property": "plasma frequency and Fermi velocity", "method": {"name": "r²SCAN", "program": "The DFT code and BoltzTraP2 26.3.1", "known_error": "In our tests on 28 metals, its plasma frequencies missed the measured ones by 13% in the median and were mostly too high, most of all in the magnets Fe and FeSn, at 1.7 and 2.6 times the measured."}, "notes": ["BoltzTraP2 interpolated the bands from 1530 irreducible k-points. The sums over the Fermi surface are at 300 K, without spin–orbit coupling. The plasma frequency is Drude's, unscreened. All electrons are taken to have one mean free path λ, which isn't calculated. Correlations that make electrons heavier are left out.", "These are the figures of the magnetic order that is given, and can change much with that order.", "The remaining notes are on the crystal's structure and ground state.", "r²SCAN puts the magnetic metals Cr, Fe and Co too low in energy beside many of their compounds, so one that has been made can seem unstable, most of all where that element is among its competing phases.", "r²SCAN can give a metal moments that are too large, or that the real one lacks, and can choose the wrong order."], "caution": "The crystal's structure or ground state is in some doubt; see the notes after the results.", "values": {"plasma_frequency_eV": 1.27, "rms_fermi_velocity_1e5_m_per_s": 1.77, "resistivity_times_mean_free_path_1e-16_ohm_m2": 59.1, "lowest_plasma_frequency_eV": 1.1, "highest_plasma_frequency_eV": 1.49, "resistivity_times_mean_free_path_along_best_axis_1e-16_ohm_m2": 45.1, "resistivity_times_mean_free_path_along_worst_axis_1e-16_ohm_m2": 74.1, "spin_polarisation_of_current_percent": 35}, "structure": {"cell": {"a": 9.587, "b": 9.708, "c": 9.965}, "sites": [["Y", "8l", 0, 0.2864, 0.228], ["Y", "8m", 0.1985, 0, 0.1839], ["Y", "8n", 0.2876, 0.3159, 0], ["Co", "4g", 0, 0.1147, 0], ["Co", "4i", 0, 0, 0.3912], ["Sn", "2b", 0, 0.5, 0.5], ["Sn", "2d", 0.5, 0, 0.5]], "relaxed_in": "r²SCAN", "starting_structure": "a calculated one from the Materials Project"}, "ground_state": {"method": "r²SCAN", "program": "dft", "energy_above_hull_meV_per_atom": 33, "magnetic_order": "ferrimagnetic", "kind_of_order_is_decided_in_this_method": false}, "notes_on_the_results": {"notes": ["The plasma frequency is 1.49 eV along c, 1.20 along a and 1.10 along b, with a root mean square of 1.27.", "The resistivity times λ is 45.1 × 10⁻¹⁶ Ω m² along c, 66.4 along a and 74.1 along b, with a harmonic mean of 59.1.", "The mean plasma frequency is 1.05 eV for the majority spin and 0.72 eV for the minority spin, which add in squares. In these sums the two spins have 0.29 and 0.22 states per eV and atom, with root-mean-square velocities of 1.93 and 1.53 × 10⁵ m/s. With one relaxation time, the current's spin polarisation is 35%, in favour of the majority spin.", "The remaining notes are on the crystal's structure and ground state.", "The magnetic order is undecided, since the lowest states are too close to rank with confidence."]}, "run_times": {"this_property": ["r²SCAN single point with band energies, 13 runs (18 atoms, 192 k-points, spin-polarised): from 60 s (bands at 320 k-points) to 3.9 min (bands at 382 k-points) on 16 vCPUs, summing to 30 min.", "BoltzTraP2, band interpolation and Boltzmann transport, 5 runs (18 atoms): from 3 s (19 bands, 38 irreducible k-points) to 19 s (20 bands, 1,530 irreducible k-points) on 4 vCPUs (AMD EPYC), summing to 35 s.", "Together these used 8.1 vCPU-hours."]}}